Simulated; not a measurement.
{"formula": "La2ScAlO6", "space_group": "P2_1/c", "property": "point defect", "of": {"defect": "interstitial H"}, "method": {"name": "r²SCAN supercell at one k-point, searched from several starting structures in PBEsol, corrected for its size, and set against HSE06's band edges", "program": "VASP 6.6.1, with our DFT code for the band edges and the permittivity, and pydefect 0.10.1 for the correction", "known_error": "Hydrogen's levels were 0.07 eV from measured ones on average in eight semiconductors, though in wide gaps it came out deep where a shallow state is also seen; formation energies were 0.5 eV off for Schottky and Frenkel pairs, nearly all in halides, and a like calculation of neutral oxygen vacancies was 0.8 eV off."}, "notes": ["Charges from +1 to −1 were calculated, in a supercell of 80 atoms whose images lie 11.1 Å apart. There, at one mean-value k-point, away from Γ, VASP relaxed eleven defect structures with PBEsol, and then, with r²SCAN, the best at each charge that the defect held. A relaxation stops, often at its first step in the second functional, once it is predicted to gain under 4 meV more in the first or 8 meV in the second, and that gain is counted. One that runs out of steps may have up to 50 meV left. The size correction (after Kumagai and Oba) uses a static permittivity of 26 to 30 by axis.", "Only its likeliest places were calculated, so a lower one may have been missed. Only the nearest neighbours are listed, so longer bonds may be left out. HSE06 often makes so wide a gap too narrow, by a few tenths of an eV or, in the widest, by over 2 eV, so levels may lie further from one edge or both than is given, and one just inside the true gap may be missed. The edges' error also passes into the formation energies of charged states, and of those with a shallow or localised carrier.", "The remaining notes are on the crystal's structure and ground state.", "The gap in r²SCAN is typically 20 to 30% too narrow, by our tests."], "caution": "Some of these results are doubtful; see the notes after them.", "structure": {"cell": {"a": 5.555, "b": 5.548, "c": 9.593, "beta": 125.12}, "sites": [["La", "4e", 0.257, 0.0227, 0.7509], ["Sc", "2a", 0, 0, 0], ["Al", "2d", 0.5, 0, 0.5], ["O", "4e", 0.1869, 0.0118, 0.2605], ["O", "4e", 0.2743, 0.7136, 0.0391], ["O", "4e", 0.3273, 0.2322, 0.0394]], "relaxed_in": "r²SCAN", "starting_structure": "a calculated one from the Alexandria database"}, "values": {"host_band_gap_eV": 5.91, "stable_charges": [1, -1], "transition_levels": [{"charges": "+1/-1", "above_valence_band_eV": 3.84, "below_conduction_band_eV": 2.06}], "formation_energy_with_fermi_level_at_valence_band_top_eV": {"+1": -1.17, "-1": 6.52}, "formation_energy_with_fermi_level_in_mid_gap_eV": 1.79, "growth_for_these_energies": {"favours_the_defect": "most", "chemical_potentials_from_elements_at_0_K_eV": {"H": -0.71}, "in_equilibrium_with": ["H₂ gas at 1000 K and 1 bar"]}}, "ground_state": {"method": "r²SCAN", "program": "our DFT code", "energy_above_hull_meV_per_atom": 17, "magnetic_order": "none"}, "notes_on_the_results": {"notes": ["Aligned by the mean electrostatic potential, HSE06's valence-band top lies 0.74 eV below r²SCAN's, and its conduction-band bottom 0.29 eV above r²SCAN's, whose gap is 4.88 eV with the supercell's settings. Unless it is said below, a deep level stays put while those edges move, so its depth changes by that edge's shift.", "The level (+1/−1) takes more than one electron at once (negative U), and there the charge 0 lies 1.14 eV higher.", "At a charge of +1, it has 1 O at 0.98 Å. At a charge of −1, it has 1 Sc at 1.93 Å, 2 O at 2.10 to 2.14 Å and 2 La at 2.16 Å.", "Much of the conduction-band bottom lies on La, whose 4f levels r²SCAN misplaces, so the defect's levels are less sure than usual.", "With the Fermi level at the valence-band top, the formation energy is 3.81 eV at a charge of 0. By these runs that charge is never stable.", "H₂ is taken as no richer than at 1000 K and 1 bar, and all else is at 0 K. Steam and hydrogen's other gaseous compounds are counted only as solids at 0 K, so in a crystal that hydrogen reduces easily the true formation energy is higher. With the Fermi level less than 1.17 eV above the valence-band top its energy is below zero, so it would form until it had pushed the Fermi level back."]}, "run_times": {"this_property": ["Our DFT code, r²SCAN single point (20 atoms, 36 k-points): 9 s on 4 vCPUs (Intel Xeon).", "Our DFT code, HSE06 single point with band energies (20 atoms, 24 k-points, bands at 4 k-points): 1.7 min on 16 vCPUs (AMD EPYC).", "Our DFT code, r²SCAN single point with band energies (20 atoms, 72 k-points, bands at 4 k-points): 17 s on 4 vCPUs (Intel Xeon).", "Our DFT code, r²SCAN DFPT Γ-point phonons, permittivity and Born charges with their ground state (20 atoms, 36 k-points, further k-points of its own for the field's response): 44 s on 16 vCPUs (AMD EPYC).", "pydefect, finite-size charge corrections, 11 runs: 2 to 3 s each on 4 vCPUs (AMD EPYC), summing to 26 s.", "Its runs, timed or not, include those on the perfect crystal, and any on an element, but not those behind its hull of competing phases."]}}